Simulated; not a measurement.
{"formula": "Lu2Ru3Si5", "space_group": "P4/mnc", "property": "electric field gradients and quadrupole couplings", "method": {"name": "r²SCAN", "program": "dft", "known_error": "In our tests on 74 crystals, 83 quadrupole couplings of various elements lay typically 10% from the measured ones, and within 25% four times in five, though small ones can be far off."}, "notes": ["The gradients are for atoms at rest. Vzz is the tensor's principal value of largest size. A coupling is the size of eQVzz/h, for the isotope's tabulated quadrupole moment Q (Stone, IAEA, INDC(NDS)-0833, 2021). A site's number counts its element's sites in the structure's order.", "Spin–orbit coupling is left out, which can move the gradients at and beside Lu. In our tests it moved some heavy elements' by next to nothing, and Bi's in Bi₂Se₃ by over half."], "caution": "Some of these results are doubtful; see the notes after them.", "structure": {"cell": {"a": 10.617, "c": 5.514}, "sites": [["Lu", "8h", 0.072, 0.2366, 0], ["Ru", "4d", 0, 0.5, 0.25], ["Ru", "8h", 0.3561, 0.6251, 0], ["Si", "4e", 0, 0, 0.2439], ["Si", "8g", 0.1739, 0.6739, 0.25], ["Si", "8h", 0.1805, 0.4745, 0]], "relaxed_in": "r²SCAN", "starting_structure": "a measured one from the Crystallography Open Database"}, "values": {"sites": {"Lu": {"Vzz_1e21_V_per_m2": 12.8, "asymmetry": 0.32, "Vzz_axis": "at right angles to c", "isotope": "175Lu", "quadrupole_coupling_size_MHz": 1083, "highest_NQR_line_MHz": 230}, "Ru1": {"Vzz_1e21_V_per_m2": -5.03, "asymmetry": 0.75, "isotope": "101Ru", "quadrupole_coupling_size_MHz": 56.0, "highest_NQR_line_MHz": 15.4}, "Ru2": {"Vzz_1e21_V_per_m2": -2.71, "asymmetry": 0.91, "isotope": "101Ru", "quadrupole_coupling_size_MHz": 30.1, "highest_NQR_line_MHz": 8.09}, "Si1": {"Vzz_1e21_V_per_m2": 3.03, "asymmetry": 0.0}, "Si2": {"Vzz_1e21_V_per_m2": 4.24, "asymmetry": 0.47}, "Si3": {"Vzz_1e21_V_per_m2": -4.87, "asymmetry": 0.37}}}, "ground_state": {"method": "r²SCAN", "program": "dft", "energy_above_hull_meV_per_atom": 0, "magnetic_order": "none"}, "notes_on_the_results": {"notes": ["At Ru1, Ru2, Si1, Si2 and Si3, a coarser mesh of k-points may change the gradient by up to a quarter, or by 0.04 × 10²¹ V/m² where it is small.", "Where the asymmetry is near 1, Vzz's sign and axis say little.", "The remaining notes are on the crystal's structure and ground state.", "Learned potentials relaxed some other structures of this formula and put them higher, and DFT didn't calculate them, so one may still be lower."]}, "run_times": {"this_property": ["r²SCAN single point with electric field gradients, 2 runs (40 atoms): 20 s (80 k-points) and 51 s (160 k-points) on 16 vCPUs."]}}